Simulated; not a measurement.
{"formula": "Rb2Pb2Te3", "space_group": "C2/c", "property": "Bader charges", "method": {"name": "r²SCAN+rVV10, with Bader's analysis of the density", "program": "our DFT code", "known_error": "In our tests on over 100 crystals, our DFT code's and VASP's mean charges of an element differed by 0.01 e in the median, and by about 0.3 e at most, in perchlorates, where our DFT code's match a calculation with all the electrons."}, "notes": ["Sites are numbered by element in the order of the structure's list, and are given only where an element's atoms differ by 0.05 e or more.", "A Bader charge is not an oxidation state: in a salt it's usually smaller, and in an alloy it also counts how the atoms share the space.", "Our own script averages the atoms' charges, and gives any maximum of the density on a bond between two like atoms of a non-metal or metalloid to those atoms.", "The values leave out spin–orbit coupling.", "The remaining notes are on the crystal's structure and ground state.", "The ground state's two gaps alone don't show whether spin–orbit coupling has inverted the bands.", "Without spin–orbit coupling, the gap in r²SCAN+rVV10 of a compound of Pb, Bi or Po can be far wider than the real one, as it is in PbTe and Bi₂Te₃.", "With spin–orbit coupling a gap in r²SCAN+rVV10 is usually too narrow, unless the bands are inverted, so it needn't be nearer the real one than the gap without."], "values": {"mean_charges_e": {"Rb": 0.79, "Pb": 0.67, "Te": -0.97}, "charges_of_unlike_sites_e": {"Te1": -0.93, "Te2": -0.99}, "mean_basin_volumes_Å3": {"Rb": 30.8, "Pb": 31.2, "Te": 51.7}}, "structure": {"cell": {"a": 14.012, "b": 10.02, "c": 8.371, "beta": 105.58}, "sites": [["Rb", "8f", 0.0872, 0.2052, 0.0354], ["Pb", "8f", 0.1753, 0.4235, 0.5604], ["Te", "4e", 0, 0.4878, 0.25], ["Te", "8f", 0.1778, 0.1326, 0.6708]], "relaxed_in": "r²SCAN+rVV10", "starting_structure": "a calculated one from the Open Quantum Materials Database"}, "ground_state": {"method": "r²SCAN+rVV10", "program": "our DFT code", "energy_above_hull_meV_per_atom": 7, "magnetic_order": "none"}, "run_times": {"this_property": ["Our DFT code, r²SCAN+rVV10 single point with Bader charges (14 atoms, 72 k-points): 16 s on 16 vCPUs (Intel Xeon)."]}}